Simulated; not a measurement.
{"formula": "RbTl5Br6", "space_group": "C2/m", "property": "Bader charges", "method": {"name": "r²SCAN+rVV10, with Bader's analysis of the density", "program": "our DFT code", "known_error": "In our tests on over 100 crystals, our DFT code's and VASP's mean charges of an element differed by 0.01 e in the median, and by about 0.3 e at most, in perchlorates, where our DFT code's match a calculation with all the electrons."}, "notes": ["A Bader charge is not an oxidation state: in a salt it's usually smaller, and in an alloy it also counts how the atoms share the space.", "Our own script averages the atoms' charges, and gives any maximum of the density on a bond between two like atoms of a non-metal or metalloid to those atoms.", "The values leave out spin–orbit coupling.", "The remaining notes are on the crystal's structure and ground state.", "Without spin–orbit coupling, the gap in r²SCAN+rVV10 of a halide of Tl or Pb is typically about 10% too narrow.", "With spin–orbit coupling a gap in r²SCAN+rVV10 is usually too narrow, so it needn't be nearer the real one than the gap without."], "values": {"mean_charges_e": {"Rb": 0.83, "Tl": 0.67, "Br": -0.7}, "mean_basin_volumes_Å3": {"Rb": 28.5, "Tl": 33.3, "Br": 40.6}}, "structure": {"cell": {"a": 8.134, "b": 14.083, "c": 8.135, "beta": 109.46}, "sites": [["Rb", "2a", 0, 0, 0], ["Tl", "2d", 0, 0.5, 0.5], ["Tl", "4g", 0, 0.3326, 0], ["Tl", "4h", 0, 0.165, 0.5], ["Br", "4i", 0.2558, 0, 0.7509], ["Br", "8j", 0.2462, 0.331, 0.7466]], "relaxed_in": "r²SCAN+rVV10", "starting_structure": "a calculated one from the Alexandria database"}, "ground_state": {"method": "r²SCAN+rVV10", "program": "our DFT code", "energy_above_hull_meV_per_atom": 30, "magnetic_order": "none"}, "run_times": {"this_property": ["Our DFT code, r²SCAN+rVV10 single point with Bader charges (12 atoms, 100 k-points): 13 s on 16 vCPUs (Intel Xeon)."]}}